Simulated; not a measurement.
{"formula": "YTaO4", "space_group": "I4_1/a", "property": "point defect", "of": {"defect": "Ta vacancy"}, "method": {"name": "r²SCAN supercell at one k-point, searched from several starting structures in PBEsol, corrected for its size, and set against HSE06's band edges", "program": "VASP 6.6.1, with our DFT code for the band edges and the permittivity, our DFT code for the search for higher spins, and pydefect 0.10.1 for the correction"}, "notes": ["Charges from +3 to −5 were calculated, in a supercell of 60 atoms whose images lie 9.9 Å apart. There, at one mean-value k-point, away from Γ, VASP relaxed 59 defect structures with PBEsol, and then, with r²SCAN, the best at each charge that the defect held. A relaxation stops, often at its first step in the second functional, once it is predicted to gain under 4 meV more in the first or 8 meV in the second, and that gain is counted. One that runs out of steps may have up to 50 meV left. The size correction (after Kumagai and Oba) uses a static permittivity of 15 to 21 by axis.", "The remaining notes are on the crystal's structure and ground state.", "In a wide-gap oxide of Ti, V, Nb, Ta, Mo or W, the gap in r²SCAN is typically 0 to 15% below the measured edge of absorption, by our tests."], "caution": "Some of these results are doubtful; see the notes after them.", "structure": {"origin_choice": 2, "cell": {"a": 5.198, "c": 10.96}, "sites": [["Y", "4a", 0, 0.25, 0.125], ["Ta", "4b", 0, 0.25, 0.625], ["O", "16f", 0.1793, 0.0015, 0.7156]], "relaxed_in": "r²SCAN", "starting_structure": "a guess, made by putting other elements into another crystal's structure, and relaxing or resizing it with learned potentials"}, "values": {"host_band_gap_eV": 6.06, "stable_charges": null, "transition_levels": [{"charges": "+3/+2", "above_valence_band_eV": null, "below_conduction_band_eV": null}, {"charges": "+2/+1", "above_valence_band_eV": null, "below_conduction_band_eV": null}, {"charges": "+1/0", "above_valence_band_eV": null, "below_conduction_band_eV": null}, {"charges": "0/-2", "above_valence_band_eV": null, "below_conduction_band_eV": null}, {"charges": "-2/-3", "above_valence_band_eV": null, "below_conduction_band_eV": null}, {"charges": "-3/-5", "above_valence_band_eV": null, "below_conduction_band_eV": null}], "formation_energy_with_fermi_level_at_valence_band_top_eV": {"+3": null, "+2": 2.7, "+1": null, "0": 5.73, "-1": 8.04, "-2": 10.32, "-3": null, "-4": null, "-5": null}, "formation_energy_with_fermi_level_in_mid_gap_eV": null, "growth_for_these_energies": {"favours_the_defect": "most", "chemical_potentials_from_elements_at_0_K_eV": {"Ta": -8.74}, "in_equilibrium_with": ["O₂ gas at 1000 K and 1 bar", "solid Y₃TaO₇ from the Materials Project"]}, "opposite_growth": {"chemical_potentials_from_elements_at_0_K_eV": {"Ta": 0.0}, "in_equilibrium_with": ["elemental Ta"], "adds_to_formation_energy_eV": 8.75}, "unpaired_electrons": {"+3": 2, "+2": 1, "+1": 0, "0": 1, "-2": 1, "-3": 0, "-5": null}}, "ground_state": {"method": "r²SCAN", "program": "our DFT code", "energy_above_hull_meV_per_atom": 15, "magnetic_order": "none"}, "notes_on_the_results": {"notes": ["Aligned by the mean electrostatic potential, HSE06's valence-band top lies 0.71 eV below r²SCAN's, and its conduction-band bottom 0.40 eV above r²SCAN's, whose gap is 4.94 eV with the supercell's settings. These values leave out spin–orbit coupling, which narrows the ground state's gap by 0.02 eV. Unless it is said below, a deep level stays put while those edges move, so its depth changes by that edge's shift.", "At a charge of −5, its 4 nearest O (at first 1.88 Å away) move about 0.4 Å outwards. At a charge of −2, with one unpaired electron and 92% of the atoms' spin on two O, one O atom nearby moves 1.2 Å, and then has 1 O at 1.34 Å, while one other O atom moves 0.7 Å. At a charge of 0, with one unpaired electron and 86% of the atoms' spin on three O, one O atom nearby moves 2.2 Å, into the empty site, and then has 2 O at 1.34 to 1.39 Å. At a charge of +2, with one unpaired electron and 95% of the atoms' spin on four O, one O atom nearby moves 2.3 Å, into the empty site, and then has 1 O at 1.30 Å, while one other O atom moves 1.6 Å towards the site, and 4 atoms have between them formed 2 O–O bonds of 1.29 Å. At a charge of +3, with two unpaired electrons and 87% of the atoms' spin on four O, one O atom nearby moves 2.5 Å, into the empty site, and then has 1 O at 1.23 Å, while one other O atom moves 1.4 Å towards the site, and 4 atoms have between them formed 2 O–O bonds of 1.23 Å.", "At a charge of +1 it or the atoms near it can rearrange, but the best such structure that was found seems to miss being stable by 0.15 eV (which isn't settled) where it comes nearest: one O atom nearby moves 1.6 Å, into the empty site, and then has 2 O at 1.39 to 1.46 Å, while one other O atom moves 1.5 Å towards the site, and 4 atoms have between them formed 3 O–O bonds of 1.39 to 1.49 Å.", "Where a closed shell's last filled and first empty orbitals lay close in energy and were at least partly localised, our DFT code relaxed it in r²SCAN both without spin and as a triplet. For the charge of +3, where they lay 0.24 eV apart, the triplet was then relaxed in VASP too, and there it lies 0.26 eV lower than the closed shell, and so takes its place. No state with opposed spins and no net moment was sought.", "The following capture's numbers are only for information, and aren't settled, since the energy of one of its two charges isn't. At a charge of −2 the defect can capture an electron from the conduction-band bottom, which frees 3.30 eV. The atoms then move, by 3.1 amu^½ Å in mass-weighted distance, and give 1.42 eV to phonons, so the emission peaks at 1.88 eV. Of that relaxation, 0.40 eV is the correction for the cell's size, mostly for the ions' polarisation beyond it. The motion and its forces are only those within the cell. By the forces that set off that motion, the phonons' mean energy is 90 meV, and so the Huang–Rhys factor is 16. That makes the band 0.84 eV wide at half its height in the cold, and 0.87 eV at 300 K. The two states' parabolas cross 0.62 eV up, which is the classical barrier to capture without light. Any error in HSE06's gap passes into these energies. This capture is at the level (−2/−3), 2.76 eV above the valence-band top and 3.30 eV below the conduction-band bottom. That isn't among the levels above, since the state at a charge of −3 seems to miss being stable by 0.13 eV (which isn't settled) where it comes nearest. In that state, one O atom nearby moves 1.3 Å, and then has 1 O at 1.48 Å. Stiff modes rule the phonons' mean energy, so the Huang–Rhys factor is a lower bound. The electron is taken from its band's edge, though by this method it first traps itself in this crystal, by 0.72 eV, which would lower the zero-phonon line by as much. In our tests in GaN, this method's emission peaks were 0.15 to 0.9 eV too low.", "At a charge of −3 or above, the vacancy's holes can bond the anions around it in many ways. So further starting structures brought those anions together, or moved one towards the empty site. The most promising new structures, if any, were also relaxed in r²SCAN, and count where it finds them clearly lower. A still lower one isn't ruled out. At a charge of −5 the correction for the cell's size is 3.7 eV. It takes the charge as a point, and hasn't been tested here at so high a charge, so what rests on that state is less sure than usual.", "This method gives each carrier all of its band edge's move from r²SCAN to HSE06, or none of it, though a carrier may really take a part. Carriers that several atoms near the defect share are given none, which may leave the calculated state too low at a charge of +3, +2 and 0. So the energy at a charge of +3 turns on that, and isn't settled. That leaves the list of stable charges and the levels (+3/+2) and (0/−2) unsettled.", "Where this defect's charge is +3, +2 or +1, an atom has left its site, or a carrier lies some way off, so the defect has no clear centre. The size correction's point charge is then put at whichever of several places, among the defect's parts, makes the correction largest. One point charge describes so extended a defect only roughly, so those energies and their levels are less sure.", "The closed shell at a charge of +1 came out unstable beside a stable open one, from whose structure it wasn't started. So a lower form or spin of it may have been missed, and its energy and levels aren't settled. The closed shell at a charge of −3 came out unstable beside a stable open one, from whose structure it wasn't started. So a lower form or spin of it may have been missed, and its energy and levels aren't settled. That charge may be the lowest in mid-gap, so the energy there isn't settled. With the Fermi level at the conduction-band bottom, Y on Ta's site and a distant vacancy of Y together seem to cost less, so there this vacancy may turn into such a pair.", "These numbers aren't settled, and are only for information. The charges that came out stable are +3, +2, 0, −2 and −5. With the Fermi level at the valence-band top, the formation energy came out at 2.02 eV at a charge of +3, 4.36 eV at +1 and 13.08 eV at −3. Counted from the valence-band top, the runs put the level (+3/+2) at 0.67 eV, the level (+2/0) at 1.52 eV, the level (0/−2) at 2.29 eV and the level (−2/−5) at 2.62 eV.", "O₂ is taken as no richer than at 1000 K and 1 bar, and all else is at 0 K. With the Fermi level near enough to the conduction-band bottom its energy is below zero, so it would form until it had pushed the Fermi level back.", "The size correction reaches 3.7 eV, so the energy at a charge of −3, −4 and −5 is less sure. Each charge's spin was chosen at a k-point that splits degenerate levels, and in PBEsol unless another came close there or a triplet was run as above, so a higher one may be the true one. Only the nearest neighbours are listed, so longer bonds may be left out. In such a compound of Ta, HSE06's gap may be too wide as well as too narrow, and the levels' depths err with it. The edges' error also passes into the formation energies of charged states, and of those with a shallow or localised carrier.", "Separate calculations, on this crystal or similar ones, suggest that, at a charge of −4 or −5, the vacancy may have a lower structure than this search found, in which an atom of another element has left its own site for the empty one. So the values that this is estimated to change most aren't given, and others may be off by some tenths of an eV. The other values and notes are for the structures that were found, which may persist behind a barrier that wasn't calculated.", "The remaining notes are on the crystal's structure and ground state.", "The crystal lies 15 meV per atom above another structure of this formula, a measured one (COD 1535553) in space group P2/c."], "on_the_method": {"known_error": "This sort of defect wasn't checked systematically, but donors' levels deeper than 0.1 eV were 0.4 eV from measured ones on average, and anion vacancies' 0.6 eV; formation energies were 0.5 eV off for Schottky and Frenkel pairs, nearly all in halides, and a like calculation of neutral oxygen vacancies was 0.8 eV off."}}, "run_times": {"this_property": ["Our DFT code, r²SCAN single point (12 atoms, 75 k-points): 7 s on 4 vCPUs (Intel Xeon).", "Our DFT code, HSE06 single point with band energies (12 atoms, 32 k-points, bands at 4 k-points): 28 s on 16 vCPUs (Intel Xeon).", "Our DFT code, r²SCAN single point with band energies (12 atoms, 128 k-points, bands at 4 k-points): 9 s on 4 vCPUs (Intel Xeon).", "Our DFT code, r²SCAN DFPT Γ-point phonons, permittivity and Born charges with their ground state (12 atoms, 75 k-points, further k-points of its own for the field's response): 15 s on 16 vCPUs (AMD EPYC).", "pydefect, finite-size charge corrections, 71 runs: 1 to 5 s each on 4 vCPUs, summing to 2.5 min.", "Our DFT code, r²SCAN relaxation of a supercell's atoms, to compare its spins, 2 runs (59 atoms, 1 k-point): 5.8 min (5 steps) and 16 min (spin-polarised, 8 steps) on 4 vCPUs (Intel Xeon).", "Its runs, timed or not, include those on the perfect crystal, and any on an element, but not those behind its hull of competing phases."]}}